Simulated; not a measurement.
{"formula": "RbLuBeF6", "space_group": "P2_1/m", "property": "refractive index and optical absorption", "method": {"name": "r²SCAN by independent particles, moved to HSE06's gap, without excitons, local fields, phonons or spin–orbit coupling", "program": "dft", "known_error": "In our tests on 54 crystals with direct gaps over 1.2 eV, it missed the refractive index measured below the gap by 3% on average, while Abbe numbers were about a quarter too high, and absorption near the edge was often only half the measured."}, "notes": ["r²SCAN puts lutetium's filled 4f level too high, so it may form the valence top here or mix into it, where a real crystal's doesn't.", "The onsets rest on HSE06's gap, which is too narrow in such halides, and leave out excitons, which lower a real edge and so take back part of that error. In our tests on five, that gap lay from 1.5 eV under the measured edge of absorption to 0.3 above it.", "The remaining notes are on the crystal's structure and ground state.", "r²SCAN puts Lu's filled 4f levels above fluorine's 2p band, so a fluoride's gap can be too narrow in r²SCAN. In our tests two Lu fluorides' gaps lay 1.2 to 1.3 eV under those with Y in place of Lu, against 0.2 to 0.3 in HSE06.", "The gap of a halide in r²SCAN is typically 25 to 35% too narrow, by our tests."], "values": {"refractive_index_at_long_wavelengths": 1.46, "electronic_permittivity": 2.14, "refractive_index_at_589_nm": 1.47, "refractive_index_at_589_nm_by_polarisation": {"at 48° from a": 1.46, "at 24° from c": 1.47, "along b": 1.48}, "birefringence_at_long_wavelengths": 0.012, "birefringence_at_589_nm": 0.012, "abbe_number": 120, "onset_of_direct_absorption_at_1_per_μm_eV": 10.22, "onset_above_band_gap_eV": 0.42, "onset_of_direct_absorption_at_10_per_μm_eV": 10.9, "direct_absorption_at_589_nm_per_μm": 0, "efficiency_of_an_ideal_solar_cell_0.5_μm_thick_by_direct_absorption_percent": 0.0}, "structure": {"cell": {"a": 6.404, "b": 5.753, "c": 7.11, "beta": 113.95}, "sites": [["Rb", "2e", 0.083, 0.25, 0.216], ["Lu", "2e", 0.3927, 0.25, 0.8224], ["Be", "2e", 0.7683, 0.25, 0.5358], ["F", "2e", 0.573, 0.25, 0.6083], ["F", "2e", 0.9999, 0.25, 0.7288], ["F", "4f", 0.2428, 0.5329, 0.5974], ["F", "4f", 0.3237, 0.5012, 0.0291]], "relaxed_in": "r²SCAN", "starting_structure": "a calculated one from the Materials Project"}, "ground_state": {"method": "r²SCAN", "program": "dft", "energy_above_hull_meV_per_atom": 0, "magnetic_order": "none"}, "notes_on_the_results": {"notes": ["Every transition is moved up by 1.99 eV, which makes the least direct gap 9.92 eV, as in HSE06. The band gap in HSE06 is 9.81 eV, and without phonons nothing is absorbed between the two.", "The transition across r²SCAN's least direct gap, at Γ, is forbidden or nearly so: its Kane energy 2|p|²/m is under 0.01 eV. The first transition at that point whose mean Kane energy is 1 eV or more lies 0.72 eV higher.", "Direct absorption that is under 1 per μm, but can still matter in a thick piece, begins at the least direct gap of 9.92 eV.", "Some polarisation reaches 1 per μm at 10.09 eV, and at 10.83 eV all of them do, a spread of 0.75 eV. The first polarisation lies along b and the last nearly perpendicular to the ab plane, 90° apart.", "Up to 17 eV, the mean ε₂, smoothed by 0.1 eV, has peaks of 1.0 at 11.3 eV, 2.2 at 12.4 eV, 2.6 at 13.5 eV and 2.8 at 14.4 eV."]}, "run_times": {"this_property": ["HSE06 single point with band energies (18 atoms, 24 k-points, bands at 4 k-points): 14 s on 16 vCPUs (AMD EPYC).", "r²SCAN single point with independent-particle optics (18 atoms, 72 k-points, 36-point k-mesh for the optics, 152 bands, k·p interpolation between the k-points): 82 s on 4 vCPUs (AMD EPYC).", "r²SCAN single point with independent-particle optics (18 atoms, 72 k-points, 1 k-point for the optics, 53 empty bands): 24 s on 4 vCPUs (AMD EPYC).", "Together these used 11 vCPU-minutes."]}}